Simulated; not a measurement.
{"series": "Knocking atoms off bare W(110), then modified (added O: 6 in the cell, or 7.1 per nm²), along the normal", "what_changes": "the kicked atoms", "about": "These values are gathered from the members' own records, and the series may have further members that aren't given here. A pair of members is compared in the methods that have both. The methods disagree on it if two put it in opposite orders, each by more than any stated margin, and it's otherwise too close to tell if one is within that margin. Signs are counted likewise. A percentage is null where the mean size is within the margin. Agreement between methods doesn't show that they're right.", "quantities": [{"quantity": "the least kick that takes it off, in eV", "methods_and_checks": ["Molecular dynamics in r²SCAN in VASP, on few k-points, with each threshold found to within 3%. Where surfaces are compared, each has one site, chosen for its few bonds to the host, and beside a foreign atom if any is. It needn't be the easiest site. A group's atoms all get the same velocity, and the threshold for a recoil of just one of them could be quite different. A sample was searched again in other functionals. Three thresholds in r²SCAN were checked against electron-beam damage. A threshold's largest part is the energy to free an atom, which was checked by 24 elements' cohesive energies, without zero-point or spin–orbit terms. In r²SCAN those are a mean of 0.36 eV (6%) off, and the differences between elements 0.51 eV (25%), of which 94% have the right sign. The three thresholds meet the marks that were set beforehand, but those differences miss theirs, of 20%, so a comparison between elemental solids is rough."], "members": [{"member": "O from atom 60, with 3 bonds to W", "r²SCAN": 7.54}, {"member": "W from atom 48, with 12 bonds to O and W", "note": "It probably has to squeeze past another atom. Its own record lists doubts.", "r²SCAN": 13.5}, {"member": "WO from atom 48, with 13 bonds to O and W", "note": "W leaves. It probably has to squeeze past another atom.", "r²SCAN": 12.9}, {"member": "WO₂ from atom 48, with 14 bonds to W", "note": "W leaves.", "r²SCAN": 13.4}]}, {"quantity": "the frozen removal energy, in eV", "methods_and_checks": ["In VASP, on few k-points. The energy to take the kicked atoms far away with every atom frozen, theirs and the slab's, as single points on the r²SCAN structure. The slab and the free atoms are each neutral, and each the lowest that a few starting spins led to. The other methods start from r²SCAN's electronic states, and only rVV10 has long-range dispersion. Nothing relaxes, so it's more than a desorption energy. It can't be measured."], "members": [{"member": "O from atom 60, with 3 bonds to W", "r²SCAN": 7.36, "r²SCAN+rVV10": 7.47, "PBEsol": 7.93, "RPBE": 6.82}, {"member": "W from atom 48, with 12 bonds to O and W", "note": "Its own record lists doubts.", "r²SCAN": 11.37, "r²SCAN+rVV10": 11.79, "PBEsol": 12.61, "RPBE": 10.35}, {"member": "WO from atom 48, with 13 bonds to O and W", "r²SCAN": 13.41, "r²SCAN+rVV10": 13.91, "PBEsol": 14.34, "RPBE": 11.66}, {"member": "WO₂ from atom 48, with 14 bonds to W", "r²SCAN": 16.32, "r²SCAN+rVV10": 16.89, "PBEsol": 16.65, "RPBE": 13.72}], "agreement": {"margin": 0.1, "all methods": {"on_each_member's_sign": {"agree": 4, "disagree": 0}, "on_each_pair's_order": {"agree": 6, "disagree": 0}}, "r²SCAN+rVV10 against r²SCAN": {"on_each_member's_sign": {"agree": 4, "disagree": 0}, "on_each_pair's_order": {"agree": 6, "disagree": 0}, "mean_difference": 0.4, "mean_absolute_difference_as_percent_of_the_mean_size": 3.3, "mean_absolute_difference_in_changes_between_members_as_percent_of_their_mean_size": 5.0}, "PBEsol against r²SCAN": {"on_each_member's_sign": {"agree": 4, "disagree": 0}, "on_each_pair's_order": {"agree": 6, "disagree": 0}, "mean_difference": 0.767, "mean_absolute_difference_as_percent_of_the_mean_size": 6.3, "mean_absolute_difference_in_changes_between_members_as_percent_of_their_mean_size": 10.7}, "RPBE against r²SCAN": {"on_each_member's_sign": {"agree": 4, "disagree": 0}, "on_each_pair's_order": {"agree": 6, "disagree": 0}, "mean_difference": -1.48, "mean_absolute_difference_as_percent_of_the_mean_size": 12.2, "mean_absolute_difference_in_changes_between_members_as_percent_of_their_mean_size": 23.9}}}]}